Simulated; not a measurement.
{"formula": "Ca2Fe(BO3)2", "space_group": "P-1", "property": "electric field gradients and quadrupole couplings", "method": {"name": "r²SCAN+U (U = 2.5 eV on Fe)", "program": "dft", "known_error": "In our tests on 74 crystals, none a known magnet or with a U, 83 quadrupole couplings lay typically 10% from the measured ones, but small ones can be far off, and in four salts with nearly degenerate d orbitals Fe's Mössbauer splittings were mostly 1.6 to 3 times too large."}, "notes": ["The gradients are for atoms at rest. Vzz is the tensor's principal value of largest size. A coupling is the size of eQVzz/h, for the isotope's tabulated quadrupole moment Q (Stone, IAEA, INDC(NDS)-0833, 2021). A site's number counts its element's sites in the structure's order.", "The gradients are those of the magnetic state, whose order, uneven filling of the orbitals or slight distortion can give a site a gradient or an asymmetry that the structure's symmetry forbids. Where it makes a site's atoms differ, the largest is given. An NQR line leaves out the hyperfine field of that order, which would split it.", "The remaining notes are on the crystal's structure and ground state.", "In our tests on oxides, the gap in r²SCAN with a U missed measured ones by 0.5 eV on average, and was about as often too wide as too narrow.", "r²SCAN+U can choose the wrong magnetic order, or give one to a crystal that really has none."], "caution": "The crystal's structure or ground state is in some doubt; see the notes after the results.", "values": {"sites": {"Ca": {"Vzz_1e21_V_per_m2": 1.21, "asymmetry": 0.18, "isotope": "43Ca", "quadrupole_coupling_size_MHz": 1.19, "highest_NQR_line_MHz": 0.255}, "Fe": {"Vzz_1e21_V_per_m2": 16.1, "asymmetry": 0.09}, "B": {"Vzz_1e21_V_per_m2": 2.68, "asymmetry": 0.12, "Vzz_axis": "at 89° to its shortest bond (to O)", "isotope": "11B", "quadrupole_coupling_size_MHz": 2.63, "highest_NQR_line_MHz": 1.32}, "O1": {"Vzz_1e21_V_per_m2": -5.81, "asymmetry": 0.57, "isotope": "17O", "quadrupole_coupling_size_MHz": 3.59, "highest_NQR_line_MHz": 1.02}, "O2": {"Vzz_1e21_V_per_m2": -6.91, "asymmetry": 0.8, "isotope": "17O", "quadrupole_coupling_size_MHz": 4.27, "highest_NQR_line_MHz": 1.17}, "O3": {"Vzz_1e21_V_per_m2": -5.32, "asymmetry": 0.71, "isotope": "17O", "quadrupole_coupling_size_MHz": 3.29, "highest_NQR_line_MHz": 0.913}}}, "structure": {"cell": {"a": 5.062, "b": 5.061, "c": 6, "alpha": 64.49, "beta": 87.95, "gamma": 59.84}, "sites": [["Ca", "2i", 0.1943, 0.5261, 0.6873], ["Fe", "1a", 0, 0, 0], ["B", "2i", 0.4538, 0.2063, 0.2438], ["O", "2i", 0.2225, 0.0125, 0.6837], ["O", "2i", 0.2691, 0.1485, 0.1378], ["O", "2i", 0.3243, 0.5022, 0.2731]], "relaxed_in": "r²SCAN+U (U = 2.5 eV on Fe)", "starting_structure": "a calculated one from the Alexandria database"}, "ground_state": {"method": "r²SCAN+U", "program": "dft", "energy_above_hull_meV_per_atom": 27, "magnetic_order": "antiferromagnetic"}, "notes_on_the_results": {"notes": ["By Löwdin's projections, B's p orbital along the axis of Vzz holds 0.56 electrons, and the two across it 0.65 each on average. These counts move charge from anions to cations, so they compare only between sites with like neighbours, and to about 0.03 electron. In our tests an imbalance of under 0.2 electron followed the gradient poorly.", "The remaining notes are on the crystal's structure and ground state.", "The lowest calculated mixture of competing phases rests on the fitted energy of Fe, with which that metal's compounds are usually off by 0.1 eV for each of its atoms, and seldom by over 0.3. Alloys and other metal-rich compounds of Fe are left out in r²SCAN+U, and one of them might lower the mixture.", "The electrons with a U may settle in several states, and this is the lowest that a search found in this cell."]}, "run_times": {"this_property": ["r²SCAN+U single point with electric field gradients (22 atoms, 192 k-points, spin-polarised): 48 s on 16 vCPUs (AMD EPYC).", "r²SCAN+U single point (22 atoms, 192 k-points, spin-polarised): 54 s on 16 vCPUs (AMD EPYC).", "Together these used 27 vCPU-minutes."]}}